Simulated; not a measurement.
{"formula": "Tb2CuGe4O12", "space_group": "P-1", "property": "magnetic ground state among collinear orders", "method": {"name": "r²SCAN+U (U = 3 eV on Cu)", "program": "our DFT code", "known_error": "It can choose the wrong order, or give one to a crystal that really has none, and on three antiferromagnets of divalent Cu in our tests, r²SCAN with a U made the strongest coupling 1.3 to 1.9 times the measured one. Its competing phases and elements may have used one too. Put on one zero, their energies agreed within 0.13 meV per atom in nine of ten, but about one magnetic run in fifty ended in another state."}, "notes": ["The moments are spins alone, and a site's is that within a sphere whose radius is about 0.4 of its atom's shortest bond.", "A label such as O3 counts that element's sites, in the structure's order.", "Tb is calculated as trivalent, with its 4f electrons held in the core, so their moment and levels are left out. Its PAW file is pslibrary's, regenerated with an added f projector that was set by agreement with VASP.", "Tb's filled 4f level can really lie above the anions' bands, and narrow the gap greatly.", "In our tests on ten oxides and oxychlorides of divalent Cu, the gap in r²SCAN with a U missed measured ones by 0.4 eV on average, and was from 1.0 too narrow to 0.4 too wide."], "caution": "Some of these results are doubtful; see the notes after them.", "structure": {"cell": {"a": 4.921, "b": 7.226, "c": 7.945, "alpha": 66.39, "beta": 87.16, "gamma": 77.47}, "sites": [["Tb", "2i", 0.0479, 0.7684, 0.4539], ["Cu", "1a", 0, 0, 0], ["Ge", "2i", 0.4211, 0.3819, 0.7958], ["Ge", "2i", 0.4612, 0.1671, 0.2216], ["O", "2i", 0.2201, 0.4215, 0.6071], ["O", "2i", 0.2296, 0.0653, 0.3876], ["O", "2i", 0.2472, 1.006, 0.7977], ["O", "2i", 0.2522, 0.7732, 0.1913], ["O", "2i", 0.2658, 0.3016, 0.0099], ["O", "2i", 0.4151, 0.6537, 0.7168]], "relaxed_in": "r²SCAN+U (U = 3 eV on Cu)", "starting_structure": "a measured one from the Crystallography Open Database"}, "values": {"magnetic_order_without_4f_moments": "ferromagnetic", "kind_of_order_is_decided_in_this_method": false, "net_moment_without_4f_moments_μB_per_formula_unit": 1.0, "magnetisation_without_4f_moments_T": 0.046, "site_moments_without_4f_moments_μB": {"Cu": 0.74, "O3": 0.05, "O4": 0.05}, "list_of_orders": [{"order": "spins opposed in all of the Cu–Cu pairs at 4.92 Å, none at 7.23 Å and none at 7.94 Å", "energy_meV_per_magnetic_atom": -0.2}, {"order": "spins opposed in all of the Cu–Cu pairs at 4.92 Å, none at 7.23 Å and all at 7.94 Å", "energy_meV_per_magnetic_atom": -0.2}, {"order": "spins opposed in none of the Cu–Cu pairs at 4.92 Å, all at 7.23 Å and none at 7.94 Å", "energy_meV_per_magnetic_atom": -0.1}, {"order": "spins opposed in none of the Cu–Cu pairs at 4.92 Å, all at 7.23 Å and all at 7.94 Å", "energy_meV_per_magnetic_atom": -0.1}, {"order": "parallel spins", "energy_meV_per_magnetic_atom": 0}]}, "ground_state": {"method": "r²SCAN+U", "program": "our DFT code", "energy_above_hull_meV_per_atom": 20}, "notes_on_the_results": {"notes": ["By their coarse meshes of k-points, the list's energies can be several meV off.", "The magnetic order is undecided, since the lowest states are too close to rank with confidence. One of them has opposed spins and no net moment, and the values are for another.", "No state is clearly lower than this one, of those found from nine collinear starts. The list's distances and energies, per Cu, are from rougher runs with fewer k-points, on the structure relaxed from parallel spins. With the full k-points, and relaxed only where that promised a gain, the best other state lies 0.2 meV per Cu lower. That is so slight that parallel spins are shown by convention. The gap depends on the order: in r²SCAN+U and on the same k-points, another state, with opposed spins and no net moment, has a gap that is 0.13 eV wider. The list leaves out further states, from −0.1 up.", "The electrons with a U may settle in several states, and this is the lowest that a search found in this cell."]}}